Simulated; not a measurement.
{"formula": "Bi2IrO6", "space_group": "Pc", "property": "electric field gradients and quadrupole couplings", "method": {"name": "r²SCAN", "program": "dft", "known_error": "These runs use the DFT code's usual PAW data, as the ground state did."}, "notes": ["Spin–orbit coupling is left out, which can move the gradients at and beside Bi and Ir. In our tests it moved some heavy elements' by next to nothing, and Bi's in Bi₂Se₃ by over half.", "The gradients are those of the magnetic state, whose order, uneven filling of the orbitals or slight distortion can give a site a gradient or an asymmetry that the structure's symmetry forbids. Where it makes a site's atoms differ, the largest is given. An NQR line leaves out the hyperfine field of that order, which would split it.", "The gradient at Ir depends on how its open d shell is filled, which spin–orbit coupling, left out here, can change. In our tests on four salts of Fe with nearly degenerate d orbitals, the splittings were mostly 1.6 to 3 times too large.", "The remaining notes are on the crystal's structure and ground state.", "Without a U, r²SCAN can turn an insulating oxide or halide with moments into a metal.", "The magnetic orders were compared without spin–orbit coupling, which is strong on Ir, and can change which is lowest.", "r²SCAN can give a metal moments that are too large, or that the real one lacks, and can choose the wrong order."], "caution": "Some of these results are doubtful; see the notes after them.", "values": {"sites": {"Bi1": {"Vzz_1e21_V_per_m2": -30.8, "asymmetry": 0.43, "Vzz_axis": "at 25° to its shortest bond (to O)", "isotope": "209Bi", "quadrupole_coupling_size_MHz": 314, "highest_NQR_line_MHz": 51.5}, "Bi2": {"Vzz_1e21_V_per_m2": -26.7, "asymmetry": 0.45, "Vzz_axis": "at 24° to its shortest bond (to O)", "isotope": "209Bi", "quadrupole_coupling_size_MHz": 273, "highest_NQR_line_MHz": 44.7}, "Ir": {"Vzz_1e21_V_per_m2": -30.8, "asymmetry": 0.21, "isotope": "191Ir", "quadrupole_coupling_size_MHz": 607, "highest_NQR_line_MHz": 306}, "O1": {"Vzz_1e21_V_per_m2": -3.36, "asymmetry": 0.5, "isotope": "17O", "quadrupole_coupling_size_MHz": 2.08, "highest_NQR_line_MHz": 0.597}, "O2": {"Vzz_1e21_V_per_m2": -2.79, "asymmetry": 0.67, "isotope": "17O", "quadrupole_coupling_size_MHz": 1.73, "highest_NQR_line_MHz": 0.482}, "O3": {"Vzz_1e21_V_per_m2": 4.76, "asymmetry": 0.48, "isotope": "17O", "quadrupole_coupling_size_MHz": 2.95, "highest_NQR_line_MHz": 0.848}, "O4": {"Vzz_1e21_V_per_m2": 11.4, "asymmetry": 0.16, "isotope": "17O", "quadrupole_coupling_size_MHz": 7.03, "highest_NQR_line_MHz": 2.1}, "O5": {"Vzz_1e21_V_per_m2": 11.4, "asymmetry": 0.1, "isotope": "17O", "quadrupole_coupling_size_MHz": 7.03, "highest_NQR_line_MHz": 2.11}, "O6": {"Vzz_1e21_V_per_m2": 4.21, "asymmetry": 0.59, "isotope": "17O", "quadrupole_coupling_size_MHz": 2.61, "highest_NQR_line_MHz": 0.739}}}, "structure": {"cell": {"a": 8.784, "b": 5.273, "c": 5.274, "beta": 106.89}, "sites": [["Bi", "2a", 0, 0.2373, 0], ["Bi", "2a", 0.3156, 0.2637, 0.6533], ["Ir", "2a", 0.6539, 0.2494, 0.2641], ["O", "2a", 0.1525, 0.0076, 0.8086], ["O", "2a", 0.1591, 0.4916, 0.3128], ["O", "2a", 0.4325, 0.3274, 0.143], ["O", "2a", 0.602, 0.0487, 0.5361], ["O", "2a", 0.6998, 0.4483, 0.9862], ["O", "2a", 0.8739, 0.1716, 0.3785]], "relaxed_in": "r²SCAN", "starting_structure": "a guess, made by putting other elements into another crystal's structure, and relaxing or resizing it with learned potentials"}, "ground_state": {"method": "r²SCAN", "program": "dft", "energy_above_hull_meV_per_atom": 16, "magnetic_order": "antiferromagnetic"}, "notes_on_the_results": {"notes": ["The gradients are for atoms at rest. Vzz is the tensor's principal value of largest size. A coupling is the size of eQVzz/h, for the isotope's tabulated quadrupole moment Q (Stone, IAEA, INDC(NDS)-0833, 2021, and for Bi arXiv:2503.19488). A site's number counts its element's sites in the structure's order.", "By Löwdin's projections in the DFT code, Bi1's p orbital along the axis of Vzz holds 0.61 electrons, and the two across it 0.52 each on average; Bi2's p orbital along the axis of Vzz holds 0.61 electrons, and the two across it 0.52 each on average. These counts move charge from anions to cations, so they compare only between sites with like neighbours, and to about 0.03 electron. In our tests an imbalance of under 0.2 electron followed the gradient poorly.", "The gradient at Ir is less sure than the known error says.", "At Ir, O1, O2, O3, O4, O5 and O6, a coarser mesh of k-points may change the gradient by up to a quarter, or by 0.04 × 10²¹ V/m² where it is small.", "The remaining notes are on the crystal's structure and ground state.", "Learned potentials relaxed some other structures of this formula and put them higher, and DFT didn't calculate them, so one may still be lower.", "Spin–orbit coupling takes the ground state's density of states at the Fermi level from 0.07 to 0.17 per eV per atom."]}, "run_times": {"this_property": ["r²SCAN single point with electric field gradients (18 atoms, 768 k-points, spin-polarised): 2.1 min on 16 vCPUs (AMD EPYC).", "r²SCAN single point with electric field gradients on a coarser k-mesh as a check (18 atoms, 400 k-points, spin-polarised): 2.5 min on 16 vCPUs (Intel Xeon).", "r²SCAN single point (18 atoms, 400 k-points, spin-polarised): 1.9 min on 16 vCPUs (AMD EPYC).", "Together these used 1.7 vCPU-hours."]}}